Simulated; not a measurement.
{"formula": "Ag3AsS4", "space_group": "Pmn2_1", "property": "a calculation that gave no result", "of": {"calculation": "a switching path"}, "method": {"name": "a switching path, for the crystal as relaxed in r²SCAN", "program": "The DFT code for the ground state"}, "notes": ["The remaining notes are on the crystal's structure and ground state.", "r²SCAN puts Cu's and Ag's filled d levels too high, so such a compound's gap is typically 0.6 to 1.1 eV too narrow, and can close."], "structure": {"cell": {"a": 7.818, "b": 6.987, "c": 6.613}, "sites": [["Ag", "2a", 0, 0.1499, 0], ["Ag", "4b", 0.2326, 0.3091, 0.4593], ["As", "2a", 0, 0.8141, 0.4786], ["S", "2a", 0, 0.1026, 0.6098], ["S", "2a", 0, 0.8133, 0.1478], ["S", "4b", 0.2293, 0.6589, 0.5833]], "relaxed_in": "r²SCAN", "starting_structure": "a measured one from the Crystallography Open Database"}, "ground_state": {"method": "r²SCAN", "program": "dft", "energy_above_hull_meV_per_atom": 0, "magnetic_order": "none"}, "notes_on_the_results": {"notes": ["The reference, a non-polar structure from which the polarisation would be measured, couldn't be relaxed, or changed too far as it relaxed."]}, "run_times": {"this_calculation": ["r²SCAN relaxation, unconverged (16 atoms, 54 k-points, 30 steps): 1.7 min on 16 vCPUs (AMD EPYC).", "r²SCAN relaxation, 2 runs (16 atoms): 21 s (144 k-points, 5 steps) and 41 s (64 k-points, 8 steps) on 16 vCPUs (AMD EPYC).", "r²SCAN single point (16 atoms, 294 k-points): 8 s on 16 vCPUs (AMD EPYC).", "Together these used 46 vCPU-minutes."]}}